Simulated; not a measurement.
{"formula": "Na2CaMnF6", "space_group": "R3", "property": "refractive index and optical absorption", "method": {"name": "r²SCAN+U by independent particles, moved to HSE06's gap, without excitons, local fields, phonons or spin–orbit coupling", "program": "dft", "known_error": "We have no test on magnets, and in our tests on 54 other crystals with direct gaps over 1.2 eV, it missed the refractive index measured below the gap by 3% on average."}, "notes": ["In a magnet one shift for all transitions is crude, and those within an ion's own shell, which colour many such crystals, are missing.", "The onsets share the error of HSE06's gap. We have no test on such salts of divalent manganese, and in our tests on ten ionic halides without moments, to which it gave 4 to 6 eV, HSE06 was 1.1 to 2.6 eV narrower than the measured band gap.", "The remaining notes are on the crystal's structure and ground state.", "In our tests on five chlorides and bromides, the gap in r²SCAN with a U was up to 1.5 eV too narrow. We have tested no fluoride, whose gap may be several eV too narrow.", "r²SCAN+U can choose the wrong magnetic order, or give one to a crystal that really has none."], "caution": "The crystal's structure or ground state is in some doubt; see the notes after the results.", "values": {"refractive_index_at_long_wavelengths": 1.4, "electronic_permittivity": 1.97, "refractive_index_at_589_nm": 1.41, "birefringence_at_long_wavelengths": 0.003, "birefringence_at_589_nm": 0.003, "abbe_number": 84, "onset_of_direct_absorption_at_1_per_μm_eV": 7.05, "onset_above_band_gap_eV": 1.83, "onset_of_direct_absorption_at_10_per_μm_eV": 8.53, "direct_absorption_at_589_nm_per_μm": 0, "efficiency_of_an_ideal_solar_cell_0.5_μm_thick_by_direct_absorption_percent": 0.0}, "structure": {"cell": {"a": 5.67, "c": 14.85}, "sites": [["Na", "3a", 0, 0, 0], ["Na", "3a", 0, 0, 0.4981], ["Ca", "3a", 0, 0, 0.2119], ["Mn", "3a", 0, 0, 0.7095], ["F", "9b", 0.0477, 0.3476, 0.7775], ["F", "9b", 0.0542, 0.6836, 0.2812]], "relaxed_in": "r²SCAN+U (U = 1.7 eV on Mn)", "starting_structure": "a calculated one from the Alexandria database"}, "ground_state": {"method": "r²SCAN+U", "program": "dft", "energy_above_hull_meV_per_atom": 34, "magnetic_order": "ferromagnetic", "kind_of_order_is_decided_in_this_method": false}, "notes_on_the_results": {"notes": ["Every transition is moved up by 1.15 eV, which makes the least direct gap 5.29 eV, as in HSE06. The band gap in HSE06 is 5.22 eV, and without phonons nothing is absorbed between the two.", "The transition across r²SCAN+U's least direct gap, at Γ, is weak: its Kane energy 2|p|²/m is 0.02 eV, as a mean over polarisations (0.03 across c and 0.00 along c). That is summed over the 2 transitions within about 0.03 eV of the lowest. The first transition at that point whose mean Kane energy is 1 eV or more lies 3.06 eV higher.", "Direct absorption that is under 1 per μm, but can still matter in a thick piece, begins at the least direct gap of 5.29 eV.", "Some polarisation reaches 1 per μm at 6.94 eV, and at 7.66 eV all of them do, a spread of 0.72 eV. By axis, it is first reached at 6.94 eV across c and 7.66 eV along c.", "Up to 12 eV, the mean ε₂, smoothed by 0.1 eV, has a peak of 1.5 at 10.3 eV.", "The remaining notes are on the crystal's structure and ground state.", "The magnetic order is undecided, since the lowest states are too close to rank with confidence.", "The gap depends on the order: in r²SCAN+U and on the same k-points, another state, with opposed spins and no net moment, has a gap that is 0.21 eV wider."]}, "run_times": {"this_property": ["HSE06 single point with band energies (10 atoms, 50 k-points, bands at 4 k-points, spin-polarised): 56 s on 16 vCPUs (Intel Xeon).", "r²SCAN+U single point with independent-particle optics (10 atoms, 392 k-points, 86 bands, k·p interpolation between the k-points, spin-polarised): 64 s on 16 vCPUs (Intel Xeon).", "r²SCAN+U single point with independent-particle optics (10 atoms, 392 k-points, 1 k-point for the optics, 28 empty bands, spin-polarised): 38 s on 16 vCPUs (Intel Xeon).", "Together these used 42 vCPU-minutes."]}}